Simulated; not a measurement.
{"formula": "Ba4Sb2SiS11", "space_group": "Cmc2_1", "property": "refractive index and optical absorption", "method": {"name": "r²SCAN+rVV10 by independent particles, moved to HSE06's gap, without excitons, local fields, phonons or spin–orbit coupling", "program": "dft", "known_error": "In our tests on 54 crystals with direct gaps over 1.2 eV, it missed the refractive index measured below the gap by 3% on average, while Abbe numbers were about a quarter too high, and absorption near the edge was often only half the measured."}, "notes": ["Local fields, which are strong in a molecule or a molecular ion, would lower the index most along its bonds, and can halve the birefringence. If p, d or f levels of Sb form a band edge, spin–orbit coupling mixes them, which can brighten a weak or forbidden transition, though not one that parity forbids, and can shrink the spread between polarisations.", "The onsets share the error of HSE06's gap. In our tests on 150 semiconductors to which it gave 1 to 4 eV, HSE06 missed the measured gap by 0.3 eV on average, and was up to about 1 eV too narrow in ionic ones.", "The remaining notes are on the crystal's structure and ground state.", "The gap in r²SCAN+rVV10 is typically 20 to 30% too narrow, by our tests."], "values": {"refractive_index_at_long_wavelengths": 2.47, "electronic_permittivity": 6.09, "refractive_index_at_589_nm": 2.66, "refractive_index_at_589_nm_by_polarisation": {"along a": 2.72, "along b": 2.71, "along c": 2.56}, "birefringence_at_long_wavelengths": 0.103, "birefringence_at_589_nm": 0.151, "abbe_number": null, "onset_of_direct_absorption_at_1_per_μm_eV": 2.7, "onset_above_band_gap_eV": 0.23, "onset_of_direct_absorption_at_10_per_μm_eV": 3.09, "direct_absorption_at_589_nm_per_μm": 0, "efficiency_of_an_ideal_solar_cell_0.5_μm_thick_by_direct_absorption_percent": 9.3}, "structure": {"cell": {"a": 9.096, "b": 24.619, "c": 8.381}, "sites": [["Ba", "8b", 0.2462, 0.0391, 0], ["Ba", "8b", 0.2479, 0.2906, 0.2609], ["Sb", "4a", 0, 0.1481, 0.3294], ["Sb", "4a", 0, 0.3565, 0.8244], ["Si", "4a", 0, 0.4207, 0.1677], ["S", "4a", 0, 0.024, 0.2773], ["S", "4a", 0, 0.0522, 0.6583], ["S", "4a", 0, 0.112, 0.8347], ["S", "4a", 0, 0.2325, 0.4834], ["S", "4a", 0, 0.271, 0.9639], ["S", "4a", 0, 0.3761, 0.3814], ["S", "4a", 0, 0.4966, 0.7394], ["S", "8b", 0.1853, 0.4014, 0.0228], ["S", "8b", 0.213, 0.1641, 0.155]], "relaxed_in": "r²SCAN+rVV10", "starting_structure": "a guess, made by putting other elements into another crystal's structure, and relaxing or resizing it with learned potentials"}, "ground_state": {"method": "r²SCAN+rVV10", "program": "dft", "energy_above_hull_meV_per_atom": 0, "magnetic_order": "none"}, "notes_on_the_results": {"notes": ["Every transition is moved up by 0.68 eV, which makes the least direct gap 2.48 eV, as in HSE06. That is also its band gap, to within 0.02 eV.", "The transition across r²SCAN+rVV10's least direct gap, at Γ, is weak: its Kane energy 2|p|²/m is 0.01 eV, as a mean over polarisations (0.04 along a, 0.00 along b and 0.00 along c). The first transition at that point whose mean Kane energy is 1 eV or more lies 1.61 eV higher.", "Some polarisation reaches 1 per μm at 2.55 eV, and at 2.77 eV all of them do, a spread of 0.22 eV. By axis, it is first reached at 2.55 eV along a, 2.77 eV along b and 2.76 eV along c.", "Up to 9 eV, the mean ε₂, smoothed by 0.1 eV, has a peak of 7.9 at 7.3 eV.", "The mean index rises by 0.2353 from 656 to 486 nm, for an Abbe number of 7.1, which doesn't count, since the crystal absorbs at or near those wavelengths.", "Sunlight (AM1.5G) offers 6.6 mA/cm² above the band gap of 2.47 eV, of which a film 500 nm thick on a mirror, with no reflection at its front, absorbs 4.7. With only the radiative loss of a perfect absorber with that gap, a film's efficiency would be 9.3%."]}, "run_times": {"this_property": ["HSE06 single point with band energies (36 atoms, 9 k-points, bands at 5 k-points): 36 s on 32 vCPUs (AMD EPYC).", "r²SCAN+rVV10 single point with independent-particle optics (36 atoms, 24 k-points, 12-point k-mesh for the optics, 349 bands, k·p interpolation between the k-points): 71 s on 16 vCPUs (AMD EPYC).", "r²SCAN+rVV10 single point with independent-particle optics (36 atoms, 24 k-points, 1 k-point for the optics, 103 empty bands): 68 s on 16 vCPUs (AMD EPYC).", "Together these used 56 vCPU-minutes."]}}